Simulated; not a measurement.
{"formula": "Rb3Ce2PaSe6", "space_group": "C2/m", "property": "band gap", "method": {"name": "HSE06, without phonons or spin–orbit coupling", "program": "dft", "known_error": "In our tests HSE06 left no gap in two magnets that are measured to have one of about 1 eV or more."}, "notes": ["The calculation keeps the crystal's symmetry, so it could miss a gap that needs orbitals or charges to order, or atoms to pair.", "The remaining notes are on the crystal's structure and ground state.", "Few compounds of Pa have been made, so a missing competing phase is likelier than usual.", "r²SCAN leaves the 4f electron of trivalent Ce at the Fermi level, which can make an insulator a metal. A partly filled 4f shell has several states in r²SCAN, and a calculation can end in one that is up to 0.1 eV per atom above the lowest.", "A partly filled 5f shell has several states in r²SCAN, and a calculation can end in one that is up to 0.1 eV per atom above the lowest, with another gap and another ranking of the magnetic orders.", "r²SCAN puts the filled 5f levels of protactinium too high and the empty ones too low, which can close a gap, and then makes its magnetic order unreliable.", "r²SCAN+rVV10 can give a metal moments that are too large, or that the real one lacks, and can choose the wrong order."], "caution": "The crystal's structure or ground state is in some doubt; see the notes after the results.", "values": {"band_gap_eV": 0.0}, "structure": {"cell": {"a": 7.558, "b": 13.075, "c": 8.289, "beta": 107.69}, "sites": [["Rb", "2a", 0, 0, 0], ["Rb", "4g", 0, 0.3313, 0], ["Ce", "4h", 0, 0.1673, 0.5], ["Pa", "2d", 0, 0.5, 0.5], ["Se", "4i", 0.2425, 0, 0.7035], ["Se", "8j", 0.2306, 0.3378, 0.7039]], "relaxed_in": "r²SCAN+rVV10", "starting_structure": "a calculated one from the Alexandria database"}, "ground_state": {"method": "r²SCAN+rVV10", "program": "dft", "energy_above_hull_meV_per_atom": 18, "band_gap_eV": 0.0, "band_gap_with_spin_orbit_eV": 0.0, "magnetic_order": "ferromagnetic", "kind_of_order_is_decided_in_this_method": false}, "notes_on_the_results": {"notes": ["It isn't counted as a half-metal in HSE06: the minority spin has a gap of 3.21 eV, but the Fermi level lies at or beyond its upper edge.", "The remaining notes are on the crystal's structure and ground state.", "The ground state's moments on protactinium are the spins alone, without the orbital moments that spin–orbit coupling brings. The real moments on protactinium, and their order, may be quite different, or they may vanish.", "The magnetic order is undecided, since an order that lay near or below parallel spins in rougher runs has no final run on this structure.", "A distortion to a lower symmetry shifts atoms by up to 0.02 Å, which is averaged out in the structure that is given."]}, "run_times": {"this_property": ["HSE06 single point with band energies, with its SCF unconverged (12 atoms, 48 k-points, bands at 12 k-points, spin-polarised): 2.6 min on 32 vCPUs (Intel Xeon).", "HSE06 single point with band energies, 2 runs (12 atoms, 48 k-points, bands at 12 k-points, spin-polarised): 26 to 45 min each on 32 vCPUs (Intel Xeon).", "PBEsol+U single point, 3 runs (12 atoms, 8 k-points, spin-polarised): 23 s to 5.3 min each on 4 vCPUs (Intel Xeon), summing to 7.7 min.", "PBEsol+U search for the lowest filling of the orbitals (12 atoms, 8 k-points, spin-polarised, light settings): 2.2 min on 4 vCPUs (Intel Xeon).", "Together these used 40 vCPU-hours."]}}